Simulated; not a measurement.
{"formula": "RbPbIBr2", "space_group": "P4/mbm", "property": "spin–orbit splittings at the band edges", "method": {"name": "r²SCAN with spin–orbit coupling", "program": "dft", "known_error": "In our tests on 11 semiconductors with no atom heavier than tellurium, r²SCAN's split-off energies were typically 5% under the measured ones (in Carrier and Wei, arXiv:cond-mat/0403409), while its gaps are usually too narrow, and its spin splittings have had only one test against measurement (Sakano et al., arXiv:1205.3005)."}, "notes": ["The bands, and so the gap, were made self-consistent with spin–orbit coupling, with no atom moved.", "The crystal has an inversion, which with time reversal keeps every level twofold, so no band's spins are split.", "The remaining notes are on the crystal's structure and ground state.", "Without spin–orbit coupling, the gap in r²SCAN+rVV10 of a compound of Pb, Bi or Po can be far wider than the real one, as it is in PbTe and Bi₂Te₃.", "With spin–orbit coupling a gap in r²SCAN+rVV10 is usually too narrow, so it needn't be nearer the real one than the gap without."], "structure": {"cell": {"a": 7.981, "c": 6.326}, "sites": [["Rb", "2c", 0, 0.5, 0.5], ["Pb", "2a", 0, 0, 0], ["I", "2b", 0, 0, 0.5], ["Br", "4g", 0.1664, 0.6664, 0]], "relaxed_in": "r²SCAN+rVV10", "starting_structure": "a calculated one, made by putting other elements into a structure from the Materials Project or the Crystallography Open Database and relaxing it with the learned potential PET-OMat"}, "values": {"r²SCAN_gap_without_the_coupling_eV": 1.9, "r²SCAN_gap_with_the_coupling_eV": 1.06, "valence_top_at": "Z", "conduction_bottom_at": "Z", "valence_spin_splitting_meV": 0, "valence_spin_splitting_coefficient_α_eV_Å": 0, "conduction_spin_splitting_meV": 0, "conduction_spin_splitting_coefficient_α_eV_Å": 0}, "ground_state": {"method": "r²SCAN+rVV10", "program": "dft", "energy_above_hull_meV_per_atom": 41, "magnetic_order": "none"}, "notes_on_the_results": {"notes": ["Without the coupling, neither edge is a threefold level that lies clear of the other bands, so no split-off energy is given."]}, "run_times": {"this_property": ["r²SCAN single point, 2 runs (10 atoms): 8 s (24 k-points) and 12 s (96 k-points) on 4 vCPUs (Intel Xeon).", "r²SCAN single point with band energies, 2 runs (10 atoms, 24 k-points): 8 s (bands at 3 k-points) and 13 s (bands at 25 k-points) on 4 vCPUs (Intel Xeon).", "r²SCAN+SOC single point with band energies (10 atoms, 24 k-points, with a search for the band edges over many further k-points): 19 s on 16 vCPUs (Intel Xeon).", "Together these used 7.8 vCPU-minutes."]}}